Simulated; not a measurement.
{"formula": "Ca(NH2)2", "space_group": "P2_1/c", "property": "Seebeck coefficient against doping and temperature", "of": {"carriers": "electrons"}, "method": {"name": "Boltzmann equation at a constant relaxation time, on r²SCAN's bands with spin–orbit coupling", "program": "The DFT code and BoltzTraP2 26.3.1", "known_error": "In our only tests with gaps over 1 eV in r²SCAN, on three oxides and TiCoSb, whose gaps reach 2.2 eV, it fell short of all 14 measured coefficients, typically by a third."}, "notes": ["BoltzTraP2 interpolated the bands from 471 k-points that symmetry leaves distinct, and misses further points near the edges by about 1 meV.", "Each mass is that of one parabolic band with as many electrons and the same conductivity or Seebeck coefficient.", "The values without an axis are for grains of all orientations side by side. In so low a symmetry the axes are the conductivity's principal ones, which are found anew at each doping and temperature.", "While one sign of carrier conducts, the coefficient depends on how the relaxation time changes with energy, and not on its length. The second set of values has scattering in proportion to the density of states, which in doped crystals missed measurements by more, nearly always falling short, and sometimes had the wrong sign.", "The highest power factor is sought among the dopings of 10¹⁷ to 10²¹ per cm³ that give the coefficient the carriers' own sign, and leave the Fermi level within 0.5 eV of the gap.", "Doping only moves the Fermi level in the static crystal's bands, which is crude at 10²¹ per cm³. Phonon drag and polarons are left out, and whether the crystal can be so doped or so heated isn't calculated.", "The remaining notes are on the crystal's structure and ground state.", "The gap in r²SCAN is typically 20 to 30% too narrow, by our tests."], "caution": "Some of these results are doubtful; see the notes after them.", "values": {"net_doping_per_cm3": [1e+18, 1e+19, 1e+20, 1e+21], "seebeck_coefficient_microvolt_per_K": {"300 K": [-397, -207, -65, null], "600 K": [-487, -292, -120, null], "900 K": [-541, -345, -162, null]}, "seebeck_coefficient_with_scattering_by_density_of_states_microvolt_per_K": {"300 K": [-347, -163, -41, null], "600 K": [-437, -244, -82, null], "900 K": [-489, -294, -117, null]}, "seebeck_coefficient_by_axis_microvolt_per_K": {"best conducting": {"300 K": [-396, -206, -65, null], "600 K": [-486, -291, -120, null], "900 K": [-540, -344, -162, null]}, "second": {"300 K": [-397, -207, -66, null], "600 K": [-488, -293, -121, null], "900 K": [-543, -346, -164, null]}, "third": {"300 K": [-397, -207, -65, null], "600 K": [-487, -292, -120, null], "900 K": [-541, -344, -161, null]}}, "conductivity_over_relaxation_time_1e18_per_ohm_m_s": {"300 K": [0.058, 0.58, 5.5, null], "600 K": [0.056, 0.56, 5.4, null], "900 K": [0.054, 0.54, 5.2, null]}, "conductivity_over_relaxation_time_by_axis_1e18_per_ohm_m_s": {"best conducting": {"300 K": [0.06, 0.6, 5.6, null], "600 K": [0.058, 0.57, 5.5, null], "900 K": [0.056, 0.55, 5.3, null]}, "second": {"300 K": [0.058, 0.57, 5.5, null], "600 K": [0.056, 0.56, 5.4, null], "900 K": [0.054, 0.54, 5.2, null]}, "third": {"300 K": [0.058, 0.57, 5.4, null], "600 K": [0.056, 0.55, 5.3, null], "900 K": [0.054, 0.53, 5.1, null]}}, "fermi_level_above_the_conduction_band_bottom_eV": {"300 K": [-0.05, 0.02, 0.16, null], "600 K": [-0.16, -0.04, 0.14, null], "900 K": [-0.29, -0.11, 0.12, null]}, "conductivity_mass_in_electron_masses": {"300 K": [0.48, 0.49, 0.51, null], "600 K": [0.5, 0.5, 0.52, null], "900 K": [0.52, 0.52, 0.54, null]}, "seebeck_mass_in_electron_masses": {"300 K": [0.47, 0.47, 0.48, null], "600 K": [0.48, 0.48, 0.49, null], "900 K": [0.48, 0.48, 0.49, null]}, "highest_power_factor_over_relaxation_time_1e10_W_per_m_K2_s": {"300 K": 2.8, "600 K": 7.8, "900 K": 14}, "doping_at_that_power_factor_per_cm3": {"300 K": 3e+19, "600 K": 8e+19, "900 K": 2e+20}, "seebeck_coefficient_at_that_power_factor_microvolt_per_K": {"300 K": -130, "600 K": -134, "900 K": -134}, "gap_of_these_bands_eV": 3.21}, "structure": {"cell": {"a": 6.344, "b": 7.196, "c": 6.263, "beta": 110.01}, "sites": [["Ca", "4e", 0.2501, 0.122, 0.0024], ["N", "4e", 0.0045, 0.643, 0.2778], ["N", "4e", 0.4729, 0.1144, 0.7512], ["H", "4e", 0.0396, 0.5922, 0.1415], ["H", "4e", 0.1266, 0.7407, 0.3429], ["H", "4e", 0.3909, 0.6838, 0.7603], ["H", "4e", 0.4279, 0.0275, 0.6139]], "relaxed_in": "r²SCAN", "starting_structure": "a calculated one from the Materials Project"}, "ground_state": {"method": "r²SCAN", "program": "dft", "energy_above_hull_meV_per_atom": 0, "magnetic_order": "none"}, "notes_on_the_results": {"notes": ["The bands have a gap of 3.21 eV, against a gap of 3.21 eV without spin–orbit coupling.", "Within 0.3 eV of their bottom, the conduction bands have minima at Γ (one valley).", "A null Seebeck coefficient at one doping is where the Fermi level would lie over 0.5 eV beyond the gap, which wasn't calculated."]}, "run_times": {"this_property": ["r²SCAN+SOC single point with band energies, 3 runs (28 atoms, 40 k-points): from 29 s (bands at 50 k-points) to 87 s (bands at 178 k-points) on 16 vCPUs (Intel Xeon), summing to 3.4 min.", "BoltzTraP2, band interpolation and Boltzmann transport (28 atoms, 10 bands, 471 irreducible k-points): 5 s on 4 vCPUs (AMD EPYC).", "BoltzTraP2, band interpolation and search for valleys (28 atoms, 10 bands, 471 irreducible k-points): 3 s on 4 vCPUs (AMD EPYC).", "Together these used 54 vCPU-minutes."]}}